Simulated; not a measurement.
{"material": "amorphous SiO₂/largely crystalline HfO₂ with an oxide layer of 50% Ag and 50% Ba", "family": "dipole layers between amorphous silica and largely crystalline hafnia", "design": {"dopant": "Ag", "codopant": "Ba", "share": 50}, "added_cations_1e14_per_cm2": {"Ag": 3.63, "Ba": 3.63}, "method": "Learned potentials made this structure. NEP89 quenched the two films, and PET-MAD relaxed them, and then, with every mass set to 25 u, melted the middle of the stack at 5000 K, held it at 3200 K for 4.5 ps, cooled it to 1400 K in 9 ps and then to 100 K, and relaxed it. r²SCAN at 500 eV (PAW, Γ point, dipole correction) then relaxed it for up to 12 steps, towards 0.12 eV/Å. Atoms tagged 0 stayed where the potentials put them, and those tagged 2 moved as one body. The undoped stacks' and crystalline oxides' values were calculated beforehand in the DFT code, with the same PAW files. A threshold shift is the vacuum step of a blank, which is the same stack with a layer of HfO₂, less this stack's.", "check_against_measurements": "This method missed its check: for six elements, differences between mean shifts were 0.32 V off, where 0.25 was allowed and predicting no change gives 0.44. That supports a large change's direction, and not its size. The other quantities are unchecked. No measured shift was compared for Ag. No measured shift was compared for Ba.", "limits": "There is no silicon channel, gate metal or fixed charge, and the layer was put at the interface by hand. The potentials have no explicit long-range electrostatics. PET-MAD's energies favour large dipoles more than r²SCAN's do, so it probably exaggerates differences between layers. The slab's free faces can set its gap. The melt's height is fixed by an assumed volume for each oxide, which the added thickness mostly repeats.", "note": "This is one small glass. Its step scatters from glass to glass by 0.6 to 1.2 V, depending on the layer, so only the mean of many is a prediction. A state's shares are as the DFT code divides it among the atoms, and another division would give other shares.", "zero_of_the_shifts": "The blank only adds HfO₂ to HfO₂, which should shift nothing, yet its vacuum step lies 0.26 ± 0.05 V from that of the stack with no layer, for an unknown cause. So the zero of these shifts is unsure by about that much, and those from the blank were mostly more negative than the measured ones.", "threshold_shift_of_all_cells_V": {"mean": -1.157, "standard_error": 0.089, "cells": 121, "mean_from_the_stack_with_no_layer": -0.899}, "r2SCAN": {"vacuum_step_hafnia_less_silica_eV": -0.719, "slab_gap_eV": 2.853, "highest_filled_state_shares": {"O": 0.43, "Si": 0.02, "Hf": 0.01, "Ag": 0.53, "Ba": 0.0}, "lowest_empty_state_shares": {"O": 0.42, "Si": 0.02, "Hf": 0.09, "Ag": 0.4, "Ba": 0.06}, "threshold_shift_V": -0.831, "largest_force_left_eV_per_angstrom": 0.101, "dopants": {"Ag": {"effective_coordination_number": 3.17, "oxygen_bond_angstrom": 2.299, "share_of_its_oxygens_on_Si": 0.58, "share_of_its_oxygens_on_Hf": 0.58}, "Ba": {"effective_coordination_number": 5.68, "oxygen_bond_angstrom": 2.697, "share_of_its_oxygens_on_Si": 0.43, "share_of_its_oxygens_on_Hf": 0.62}}, "Si_O_Si_bridges": 44, "oxygens_on_one_Si": 8, "O_O_bonds": 0}, "structure_from_the_learned_potentials": {"cell_angstrom": [10.5, 10.5, 29.0], "elements": "O O Si O O O O O O O Si O O O Si Si O O Si Si O O Si Si O O Si O Si Si O Si Si Si Si Si O Si Si O Si O Si O O O O O Si O O O O O O Si O O O O O O O Si O O Si O O O O O Hf O O Hf O O O O O Hf Hf Hf O Hf O O O O Hf O O O Hf O O Hf Hf O O O O O O O Hf O O O Hf Hf Hf O O O O O O O O Hf O O O Hf Hf Hf O Hf O Hf O O Hf O O O O Hf Hf Hf O O O Ag O Ba O O Ba O Ag O Ba Ag Ag Ba", "tags": "01011101001011010000100101111100011100000000010100001111011111011111100021121221221111222221221111221121121221112112212122112112122221121122122111111111111111", "positions_angstrom": [[8.918, 8.432, 8.353], [2.212, 6.426, 11.515], [9.775, 1.052, 7.119], [7.813, 0.358, 10.542], [0.845, 8.314, 12.767], [5.25, 0.905, 11.025], [4.837, 8.443, 7.951], [7.473, 5.054, 13.997], [6.283, 1.078, 8.567], [0.777, 1.049, 6.532], [7.557, 9.592, 11.542], [5.702, 6.305, 5.523], [0.544, 9.687, 9.818], [4.948, 6.63, 9.98], [7.134, 6.383, 6.395], [0.719, 7.143, 11.693], [3.78, 4.45, 5.268], [2.109, 9.531, 5.407], [1.842, 8.138, 6.248], [5.511, 2.351, 7.921], [7.647, 10.151, 13.048], [2.535, 3.349, 7.221], [4.111, 5.93, 5.918], [7.995, 4.026, 10.412], [6.579, 3.515, 7.698], [0.159, 7.256, 10.169], [0.593, 0.864, 9.862], [1.14, 9.965, 15.328], [6.602, 6.418, 14.053], [9.81, 8.584, 9.753], [4.159, 5.885, 7.542], [8.142, 3.76, 7.42], [2.794, 3.078, 8.79], [10.359, 4.446, 12.462], [2.582, 4.863, 11.226], [8.677, 4.433, 15.014], [8.94, 2.442, 6.82], [2.239, 0.499, 6.105], [9.228, 8.556, 6.762], [8.087, 7.658, 5.993], [5.133, 6.892, 8.385], [8.111, 5.044, 6.395], [3.501, 2.99, 5.957], [4.367, 2.756, 8.99], [4.866, 2.257, 6.447], [0.334, 1.219, 11.413], [2.849, 6.98, 5.599], [6.954, 5.211, 10.828], [3.508, 9.333, 8.28], [3.264, 0.193, 7.386], [6.653, 6.576, 7.937], [2.259, 8.384, 7.817], [8.758, 8.63, 11.024], [10.241, 6.049, 12.44], [1.435, 4.065, 12.126], [4.687, 9.867, 11.151], [0.204, 7.961, 6.305], [2.411, 4.363, 9.702], [6.997, 2.774, 10.534], [5.728, 6.552, 12.658], [6.078, 8.984, 11.141], [7.412, 7.771, 14.497], [8.663, 4.085, 8.931], [6.573, 1.284, 10.166], [3.673, 9.635, 9.868], [9.252, 3.853, 11.432], [5.479, 5.75, 11.244], [1.869, 1.794, 9.324], [8.181, 3.026, 15.583], [9.102, 10.183, 6.51], [2.8, 1.732, 5.174], [9.939, 0.973, 8.739], [10.358, 7.914, 23.399], [5.04, 10.407, 20.0], [1.606, 2.586, 20.249], [6.857, 2.667, 23.401], [1.667, 5.164, 20.143], [1.61, 3.96, 23.773], [3.358, 1.191, 22.012], [7.027, 7.432, 17.799], [10.356, 9.166, 21.815], [3.358, 2.665, 23.399], [4.976, 0.809, 17.944], [10.161, 8.988, 19.675], [6.513, 9.885, 17.718], [8.664, 6.199, 18.199], [8.608, 1.521, 23.826], [3.358, 6.442, 22.014], [6.859, 6.441, 22.013], [8.606, 9.21, 23.773], [8.608, 5.329, 22.301], [8.569, 10.174, 20.035], [10.358, 6.444, 22.01], [1.606, 1.519, 23.824], [1.671, 1.208, 18.807], [3.144, 4.915, 17.98], [3.02, 10.046, 18.002], [10.358, 3.657, 19.703], [3.358, 7.916, 23.401], [5.107, 1.519, 23.825], [1.594, 10.268, 20.263], [0.328, 2.439, 18.077], [10.357, 1.193, 22.013], [3.911, 9.649, 12.53], [9.029, 5.69, 15.982], [5.108, 6.769, 23.825], [1.366, 8.976, 16.991], [6.857, 9.165, 21.817], [10.357, 3.916, 21.819], [4.905, 1.403, 16.019], [6.831, 8.798, 19.52], [6.273, 8.251, 16.157], [6.859, 7.914, 23.4], [5.509, 6.413, 15.284], [8.678, 2.578, 19.757], [5.103, 3.96, 23.774], [8.604, 3.961, 23.775], [4.6, 9.025, 15.714], [6.858, 1.192, 22.014], [3.478, 2.164, 18.513], [8.61, 6.769, 23.826], [5.108, 0.079, 22.3], [9.941, 3.964, 13.958], [2.043, 7.172, 16.458], [3.357, 3.916, 21.815], [3.269, 3.863, 19.703], [7.017, 3.74, 19.694], [1.606, 0.08, 22.298], [5.114, 4.576, 20.132], [5.107, 5.33, 22.301], [5.107, 9.21, 23.774], [8.606, 0.08, 22.3], [6.857, 3.914, 21.817], [8.648, 5.113, 20.139], [3.485, 8.95, 19.789], [1.606, 9.21, 23.771], [10.416, 5.077, 18.212], [7.276, 4.744, 18.007], [3.358, 9.164, 21.816], [10.358, 2.665, 23.401], [1.598, 6.142, 18.171], [1.607, 5.33, 22.301], [1.606, 6.769, 23.826], [1.86, 7.857, 19.234], [4.186, 4.761, 11.612], [9.872, 7.466, 14.551], [8.575, 7.679, 19.738], [5.348, 4.034, 16.492], [10.274, 7.765, 17.808], [0.216, 10.258, 18.137], [9.712, 1.037, 13.654], [6.186, 2.266, 18.497], [3.029, 0.53, 15.32], [5.064, 7.825, 19.667], [3.2, 7.642, 14.058], [5.905, 0.228, 14.324], [1.992, 0.052, 12.224], [8.588, 1.339, 17.562]]}, "structure_after_r2SCAN": {"cell_angstrom": [10.5, 10.5, 29.0], "elements": "O O Si O O O O O O O Si O O O Si Si O O Si Si O O Si Si O O Si O Si Si O Si Si Si Si Si O Si Si O Si O Si O O O O O Si O O O O O O Si O O O O O O O Si O O Si O O O O O Hf O O Hf O O O O O Hf Hf Hf O Hf O O O O Hf O O O Hf O O Hf Hf O O O O O O O Hf O O O Hf Hf Hf O O O O O O O O Hf O O O Hf Hf Hf O Hf O Hf O O Hf O O O O Hf Hf Hf O O O Ag O Ba O O Ba O Ag O Ba Ag Ag Ba", "tags": "01011101001011010000100101111100011100000000010100001111011111011111100021121221221111222221221111221121121221112112212122112112122221121122122111111111111111", "positions_angstrom": [[8.918, 8.432, 8.353], [2.266, 6.348, 11.427], [9.775, 1.052, 7.119], [7.831, 0.234, 10.485], [0.885, 8.229, 12.628], [5.298, 0.824, 11.038], [4.837, 8.443, 7.951], [7.54, 4.77, 13.727], [6.283, 1.078, 8.567], [0.777, 1.049, 6.532], [7.587, 9.459, 11.473], [5.702, 6.305, 5.523], [0.555, 9.657, 9.775], [4.936, 6.581, 9.96], [7.134, 6.383, 6.395], [0.763, 7.041, 11.591], [3.78, 4.45, 5.268], [2.109, 9.531, 5.407], [1.842, 8.138, 6.248], [5.511, 2.351, 7.921], [7.731, 9.972, 12.989], [2.535, 3.349, 7.221], [4.111, 5.93, 5.918], [8.031, 3.943, 10.403], [6.579, 3.515, 7.698], [0.206, 7.184, 10.068], [0.608, 0.838, 9.848], [1.109, 9.62, 15.122], [6.693, 6.144, 13.9], [9.85, 8.527, 9.722], [4.159, 5.885, 7.542], [8.142, 3.76, 7.42], [2.794, 3.078, 8.79], [10.455, 4.307, 12.371], [2.634, 4.792, 11.166], [8.693, 4.12, 14.786], [8.94, 2.442, 6.82], [2.239, 0.499, 6.105], [9.228, 8.556, 6.762], [8.087, 7.658, 5.993], [5.133, 6.892, 8.385], [8.111, 5.044, 6.395], [3.501, 2.99, 5.957], [4.367, 2.756, 8.99], [4.866, 2.257, 6.447], [0.376, 1.159, 11.404], [2.849, 6.98, 5.599], [6.97, 5.123, 10.734], [3.508, 9.333, 8.28], [3.264, 0.193, 7.386], [6.653, 6.576, 7.937], [2.259, 8.384, 7.817], [8.796, 8.504, 10.983], [10.337, 5.914, 12.349], [1.538, 3.95, 12.066], [4.719, 9.792, 11.137], [0.204, 7.961, 6.305], [2.4, 4.386, 9.633], [7.066, 2.674, 10.566], [5.78, 6.426, 12.558], [6.096, 8.888, 11.076], [7.496, 7.494, 14.346], [8.663, 4.085, 8.931], [6.61, 1.205, 10.162], [3.676, 9.622, 9.864], [9.324, 3.759, 11.354], [5.506, 5.649, 11.158], [1.878, 1.789, 9.317], [8.218, 2.672, 15.265], [9.102, 10.183, 6.51], [2.8, 1.732, 5.174], [9.939, 0.973, 8.739], [10.366, 7.392, 23.056], [5.035, 9.934, 19.663], [1.606, 2.103, 19.918], [6.866, 2.144, 23.059], [1.668, 4.681, 19.787], [1.619, 3.438, 23.43], [3.366, 0.669, 21.669], [7.035, 6.999, 17.569], [10.364, 8.644, 21.473], [3.366, 2.143, 23.056], [4.973, 0.325, 17.636], [10.171, 8.496, 19.358], [6.593, 9.47, 17.459], [8.656, 5.735, 17.912], [8.616, 0.999, 23.483], [3.366, 5.92, 21.671], [6.867, 5.919, 21.67], [8.614, 8.688, 23.431], [8.616, 4.807, 21.958], [8.577, 9.69, 19.714], [10.367, 5.922, 21.667], [1.615, 0.997, 23.481], [1.678, 0.742, 18.484], [3.128, 4.431, 17.613], [3.024, 9.606, 17.697], [10.364, 3.175, 19.35], [3.366, 7.393, 23.058], [5.116, 0.997, 23.482], [1.612, 9.771, 19.927], [0.35, 1.97, 17.716], [10.366, 0.67, 21.67], [3.954, 9.513, 12.504], [8.978, 5.359, 15.776], [5.117, 6.247, 23.483], [1.385, 8.538, 16.714], [6.865, 8.643, 21.474], [10.365, 3.394, 21.476], [4.915, 1.01, 15.723], [6.861, 8.308, 19.259], [6.302, 7.93, 15.984], [6.867, 7.392, 23.058], [5.597, 6.064, 15.107], [8.686, 2.093, 19.393], [5.112, 3.438, 23.431], [8.613, 3.439, 23.433], [4.587, 8.65, 15.64], [6.866, 0.67, 21.671], [3.492, 1.694, 18.19], [8.618, 6.247, 23.483], [5.116, -0.443, 21.958], [10.053, 3.767, 13.841], [1.986, 6.726, 16.093], [3.366, 3.393, 21.473], [3.268, 3.394, 19.354], [7.016, 3.254, 19.353], [1.615, -0.442, 21.955], [5.112, 4.089, 19.784], [5.116, 4.808, 21.958], [5.115, 8.687, 23.431], [8.615, -0.442, 21.958], [6.866, 3.392, 21.475], [8.657, 4.607, 19.805], [3.491, 8.469, 19.457], [1.614, 8.688, 23.429], [10.413, 4.604, 17.871], [7.248, 4.29, 17.688], [3.366, 8.642, 21.473], [10.366, 2.143, 23.059], [1.589, 5.66, 17.805], [1.615, 4.808, 21.958], [1.615, 6.247, 23.483], [1.889, 7.378, 18.852], [4.229, 4.644, 11.539], [9.936, 7.296, 14.492], [8.603, 7.187, 19.483], [5.327, 3.608, 16.173], [10.264, 7.308, 17.505], [0.209, 9.79, 17.842], [9.81, 0.84, 13.671], [6.189, 1.786, 18.167], [3.037, 0.153, 14.971], [5.074, 7.355, 19.373], [3.306, 7.356, 13.87], [6.144, 0.091, 14.25], [1.986, -0.135, 12.195], [8.586, 0.842, 17.263]]}, "run_times": ["melt and quench of 2 cells with the learned potential PET-MAD, 64 runs (158 atoms): 1,926 to 5,491 s each on 4 vCPUs (AMD EPYC, Intel Xeon).", "r²SCAN relaxation, 122 runs (158 atoms): 113 to 1,238 s each on 16 vCPUs (AMD EPYC, Intel Xeon).", "HSE06 single point, 3 runs (158 atoms): 436 to 869 s each on 16 vCPUs (AMD EPYC, Intel Xeon)."]}